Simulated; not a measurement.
{"formula": "BiRhF6", "space_group": "R-3", "property": "electronic permittivity and Born charges", "method": {"name": "HSE06 perturbation theory, with the ions held, on the structure from r²SCAN", "program": "dft", "known_error": "In our tests of HSE06 on 19 crystals without moments, the electronic permittivity was typically 2% from the measured one, and at worst 35% too low."}, "notes": ["The indices and the reflectance, at normal incidence, hold well below the gap and above the vibrations, and the polarisability is by Clausius and Mossotti's relation. A single permittivity is a mean over directions, and the single index and the reflectance follow from the mean electronic permittivity. The principal indices are listed lowest first, and the birefringence is their spread.", "Tensors have x along a and y in the plane of a and b, and a Born tensor is that of the atom at its site's listed position, with a row for each direction of the field.", "The structure's stability wasn't tested in HSE06.", "The values leave out spin–orbit coupling.", "The remaining notes are on the crystal's structure and ground state.", "Without spin–orbit coupling, the gap in r²SCAN of a compound of Pb, Bi or Po can be far wider than the real one, as it is in PbTe and Bi₂Te₃.", "With spin–orbit coupling a gap in r²SCAN is usually too narrow, so it needn't be nearer the real one than the gap without."], "values": {"electronic_permittivity": 3.03, "refractive_index": 1.74, "principal_refractive_indices": [1.719, 1.719, 1.781], "birefringence": 0.062, "reflectance_below_the_gap": 0.073, "electronic_polarisability_Å3_per_formula_unit": 11.3, "electronic_permittivity_tensor": [[2.95, 0, 0], [0, 2.95, 0], [0, 0, 3.17]], "born_charges_e": [{"site": "Bi", "mean": 4.65, "tensor": [[4.51, -0.57, 0], [0.57, 4.51, 0], [0, 0, 4.93]]}, {"site": "Rh", "mean": 3.11, "tensor": [[2.9, 0.77, 0], [-0.77, 2.9, 0], [0, 0, 3.54]]}, {"site": "F", "mean": -1.29, "tensor": [[-0.56, -0.01, 0.03], [0.05, -1.91, -1.23], [0.06, -1.2, -1.41]]}]}, "structure": {"cell": {"a": 5.232, "c": 14.912}, "sites": [["Bi", "3a", 0, 0, 0], ["Rh", "3b", 0, 0, 0.5], ["F", "18f", -0.0088, 0.3009, 0.5784]], "relaxed_in": "r²SCAN", "starting_structure": "a calculated one from the Alexandria database"}, "ground_state": {"method": "r²SCAN", "program": "dft", "energy_above_hull_meV_per_atom": 53, "magnetic_order": "none"}, "run_times": {"this_property": ["HSE06 single point (8 atoms, 50 k-points): 6 s on 16 vCPUs (AMD EPYC).", "HSE06 DFPT permittivity and Born charges with their ground state (8 atoms, 50 k-points, further k-points of its own for the field's response): 18 s on 16 vCPUs (AMD EPYC).", "Together these used 6.4 vCPU-minutes."]}}